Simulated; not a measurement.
{"formula": "CaBiCuS3", "space_group": "P2_1/m", "property": "orbital make-up of the electronic states", "method": {"name": "r²SCAN, with Löwdin's projections of the states", "program": "our DFT code", "known_error": "In our tests on 61 crystals, our DFT code and VASP agreed within 0.05 eV on a centre and 1 point on a share nine times in ten, but another choice of orbitals often changes a share by 10 to 60% of itself, and typically moves a centre by 0.1 eV, or by 0.3 for an early metal's d and 0.7 for a metal's p."}, "notes": ["Our DFT code projects the states on free atoms' orbitals, made orthogonal by Löwdin's method, and our own script averages over energy, so counts and shares are approximate.", "A shell's centre is the mean energy of the middle 80% of its filled states, over all its element's atoms, and its marks are the means around their 10% and 90% points. Its count includes its share of the bonds, so a formally empty shell has one too.", "Energies are from the valence-band top, and states are counted down to −12 eV, or −17 for Bi 6s, Bi 6p and S 3p. A shell may have gaps between its marks, so its centre is a mean and needn't be a level. Weight in a distant band can pull a mark far out, and the centre too.", "The shares of the highest filled and the lowest empty state are means over any states that are degenerate with them. Those within 0.3 eV can differ, since a flatter band nearby can outweigh that state.", "The rest of the states lies in shells that aren't named, such as most elements' outer s, or in no orbital, as between the atoms. Most metals' empty p shells aren't projected on, so their neighbours' counts and shares take in part of that weight.", "The empty d shell of Ca is projected on for the shares, and not for the counts.", "The d shell of Ca is wide enough to take in part of the neighbours' states, so its weight in the filled states can be too high.", "These states are calculated without spin–orbit coupling, which would split Bi 6p, and could mix or swap the make-up of the band edges.", "The remaining notes are on the crystal's structure and ground state.", "r²SCAN puts Cu's and Ag's filled d levels too high, so such a compound's gap is typically 0.6 to 1.1 eV too narrow, and can close.", "With spin–orbit coupling a gap in r²SCAN is usually too narrow, so it needn't be nearer the real one than the gap without."], "values": {"filled_shells": {"Bi 6s": {"electrons_per_atom": 2.0, "centre_eV": -10.81, "lower_mark_eV": -14.6, "upper_mark_eV": -3.3}, "Bi 6p": {"electrons_per_atom": 2.1, "centre_eV": null, "lower_mark_eV": null, "upper_mark_eV": -3.0}, "Cu 3d": {"electrons_per_atom": 9.8, "centre_eV": -2.06, "lower_mark_eV": -3.9, "upper_mark_eV": -0.8}, "S 3p": {"electrons_per_atom": 5.0, "centre_eV": -3.39, "lower_mark_eV": -5.4, "upper_mark_eV": -1.1}}, "shares_within_0.3_eV_of_the_valence_band_top_percent": {"Cu 3d": 48, "S 3p": 47, "Ca 3d": 3, "the rest": 2}, "shares_within_0.3_eV_of_the_conduction_band_bottom_percent": {"Bi 6p": 55, "S 3p": 14, "Ca 3d": 8, "Cu 3d": 2, "the rest": 22}, "shares_of_the_highest_filled_state_percent": {"S 3p": 49, "Cu 3d": 47, "Ca 3d": 3, "the rest": 1}, "shares_of_the_lowest_empty_state_percent": {"Bi 6p": 54, "S 3p": 10, "Ca 3d": 3, "Cu 3d": 2, "the rest": 31}}, "structure": {"cell": {"a": 8.256, "b": 3.881, "c": 8.512, "beta": 101.06}, "sites": [["Ca", "2e", 0.1717, 0.25, 0.2329], ["Bi", "2e", 0.6644, 0.25, 0.1734], ["Cu", "2e", 0.0818, 0.25, 0.5799], ["S", "2e", 0.099, 0.25, 0.8647], ["S", "2e", 0.5873, 0.25, 0.8367], ["S", "2e", 0.789, 0.25, 0.5041]], "relaxed_in": "r²SCAN", "starting_structure": "a calculated one from the Alexandria database"}, "ground_state": {"method": "r²SCAN", "program": "our DFT code", "energy_above_hull_meV_per_atom": 57, "magnetic_order": "none"}, "notes_on_the_results": {"notes": ["Part of Bi 6p lies far down, among the s bands, which pull its lower mark down to −13.4 eV, and can pull its centre too, which comes out at −5.60 eV, so neither is given as a value."]}, "run_times": {"this_property": ["Our DFT code, r²SCAN single point with density of states, 2 runs (12 atoms, 63 k-points, 686-point k-mesh for the density of states): 28 to 31 s each on 16 vCPUs (AMD EPYC).", "Of these, the runs added for the analysis of the shells (methods run: r²SCAN) used 7.5 vCPU-minutes.", "Of these, the runs added for the analysis of the band edges (methods run: r²SCAN) used 8.3 vCPU-minutes.", "A calculation may also rest on runs that weren't added for it."]}}